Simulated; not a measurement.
{"formula": "PtAu3", "space_group": "I4/mmm", "property": "Mössbauer parameters", "of": {"nucleus": "197Au"}, "method": {"name": "r²SCAN", "program": "dft", "known_error": "Those of linear gold(I) were 11 to 38% too small, and those of square-planar gold(III) up to 1.9 mm/s off, most of all where the measured one is near zero."}, "notes": ["Spin–orbit coupling is left out, which can move the gradients at and beside Pt and Au. In our tests it moved some heavy elements' by next to nothing, and Bi's in Bi₂Se₃ by over half."], "structure": {"cell": {"a": 4.165, "c": 7.798}, "sites": [["Pt", "2a", 0, 0, 0], ["Au", "2b", 0, 0, 0.5], ["Au", "4d", 0, 0.5, 0.25]], "relaxed_in": "r²SCAN", "starting_structure": "a guess, made by putting other elements into another crystal's structure, and relaxing or resizing it with learned potentials"}, "values": {"sites": {"Au1": {"isomer_shift_mm_per_s": null, "quadrupole_splitting_mm_per_s": 0.64, "Vzz_1e21_V_per_m2": 6.02, "asymmetry": 0, "Vzz_axis": "along c"}, "Au2": {"isomer_shift_mm_per_s": null, "quadrupole_splitting_mm_per_s": -0.29, "Vzz_1e21_V_per_m2": -2.77, "asymmetry": 0, "Vzz_axis": "along c"}}}, "ground_state": {"method": "r²SCAN", "program": "dft", "energy_above_hull_meV_per_atom": 28, "magnetic_order": "none"}, "notes_on_the_results": {"notes": ["The parameters are for atoms at rest. Velocities are for the γ ray of 77.3 keV. The splitting has the sign of eQVzz, for the ground level's tabulated quadrupole moment Q of +547 mb (Stone, IAEA, INDC(NDS)-0833, 2021). A site's number counts its element's sites in the structure's order.", "At Au1 the isomer shift comes out as −0.94 mm/s.", "At Au2 the isomer shift comes out as −0.60 mm/s.", "By Löwdin's projections in the DFT code, Au1's d orbitals hold 9.74 electrons, and dxy + dx²−y² − (dxz + dyz)/2 − dz² is 0.00, with z along the axis of Vzz; Au2's d orbitals hold 9.74 electrons, and dxy + dx²−y² − (dxz + dyz)/2 − dz² is +0.01, with z along the axis of Vzz. These counts move charge from anions to cations, so they compare only between sites with like neighbours, and to about 0.03 electron. A positive imbalance makes Vzz more positive, but uneven p orbitals, which aren't counted, often outweigh it.", "The isomer shift is against a source in Pt, from the density at the nucleus by a straight line that is fitted to the measured shifts of 12 sites. It misses those by nearly a fifth of their range, so the shift isn't given as a value."]}, "run_times": {"this_property": ["r²SCAN single point with electric field gradients (4 atoms, 16,000 k-points): 1.9 min on 4 vCPUs (Intel Xeon).", "r²SCAN single point with electric field gradients on a coarser k-mesh as a check (4 atoms, 6,400 k-points): 28 s on 4 vCPUs (Intel Xeon).", "r²SCAN single point (4 atoms, 3,456 k-points): 35 s on 4 vCPUs (Intel Xeon).", "Together these used 12 vCPU-minutes."]}}